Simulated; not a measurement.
{"formula": "K3NpSb3Se8", "space_group": "R-3m", "property": "orbital make-up of the electronic states", "method": {"name": "r²SCAN+rVV10, with Löwdin's projections of the states", "program": "our DFT code", "known_error": "In our tests on 61 crystals, our DFT code and VASP agreed within 0.05 eV on a centre and 1 point on a share nine times in ten, but another choice of orbitals often changes a share by 10 to 60% of itself, and typically moves a centre by 0.1 eV, or by 0.3 for an early metal's d and 0.7 for a metal's p."}, "notes": ["Our DFT code projects the states on free atoms' orbitals, made orthogonal by Löwdin's method, and our own script averages over energy, so counts and shares are approximate.", "A shell's centre is the mean energy of the middle 80% of its filled states, over all its element's atoms, and its marks are the means around their 10% and 90% points. Its count includes its share of the bonds, so a formally empty shell has one too.", "Energies are from the valence-band top, and states are counted down to −12 eV, or −17 for K 3p, Np 6d, Sb 5s, Sb 5p and Se 4p. A shell may have gaps between its marks, so its centre is a mean and needn't be a level. Weight in a distant band can pull a mark far out, and the centre too.", "In reality the 5f states of Np are much changed by spin–orbit coupling and by correlation, which are left out, so their figures are only a rough guide.", "The shares of the highest filled and the lowest empty state are means over any states that are degenerate with them. Those within 0.3 eV can differ, since a flatter band nearby can outweigh that state.", "The rest of the states lies in shells that aren't named, such as most elements' outer s, or in no orbital, as between the atoms. Most metals' empty p shells aren't projected on, so their neighbours' counts and shares take in part of that weight.", "The d shell of Np is wide enough to take in part of the neighbours' states, so its weight in the filled states can be too high.", "These states are calculated without spin–orbit coupling, which would split Sb 5p and Se 4p.", "The remaining notes are on the crystal's structure and ground state.", "A partly filled 5f shell has several states in r²SCAN, and a calculation can end in one that is up to 0.1 eV per atom above the lowest, with another gap and another ranking of the magnetic orders.", "The ground state's moments on neptunium are the spins alone, without the orbital moments that spin–orbit coupling brings. The real moments on neptunium, and their order, may be quite different, or they may vanish.", "r²SCAN puts the filled 5f levels of neptunium too high and the empty ones too low, so the real gap may be much wider than r²SCAN's.", "The ground state leaves out spin–orbit coupling, which may narrow its gap.", "r²SCAN+rVV10 can choose the wrong magnetic order, or give one to a crystal that really has none."], "values": {"filled_shells": {"K 3p": {"electrons_per_atom": 6.0, "centre_eV": -13.96, "lower_mark_eV": -14.1, "upper_mark_eV": -13.7}, "Np 6d": {"electrons_per_atom": 2.3, "centre_eV": null, "lower_mark_eV": null, "upper_mark_eV": -1.0}, "Np 5f": {"electrons_per_atom": 3.9, "centre_eV": -0.99, "lower_mark_eV": -1.8, "upper_mark_eV": -0.5}, "Sb 5s": {"electrons_per_atom": 2.0, "centre_eV": -8.05, "lower_mark_eV": -12.1, "upper_mark_eV": -0.6}, "Sb 5p": {"electrons_per_atom": 2.3, "centre_eV": null, "lower_mark_eV": null, "upper_mark_eV": -2.7}, "Se 4p": {"electrons_per_atom": 4.7, "centre_eV": -2.27, "lower_mark_eV": -4.5, "upper_mark_eV": -0.9}}, "shares_within_0.3_eV_of_the_valence_band_top_percent": {"Se 4p": 64, "Np 5f": 16, "Sb 5s": 15, "Np 6d": 2, "Sb 5p": 1, "the rest": 3}, "shares_within_0.3_eV_of_the_conduction_band_bottom_percent": {"Np 5f": 77, "Se 4p": 16, "Sb 5p": 3, "the rest": 3}, "shares_of_the_highest_filled_state_percent": {"Se 4p": 67, "Np 5f": 17, "Sb 5s": 14, "the rest": 2}, "shares_of_the_lowest_empty_state_percent": {"Np 5f": 51, "Sb 5p": 21, "Se 4p": 19, "the rest": 8}}, "structure": {"cell": {"a": 8.308, "c": 23.092}, "sites": [["K", "9d", 0.5, 0, 0.5], ["Np", "3a", 0, 0, 0], ["Sb", "9e", 0.5, 0, 0], ["Se", "6c", 0, 0, 0.2633], ["Se", "18h", 0.164, 0.836, 0.0678]], "relaxed_in": "r²SCAN+rVV10", "starting_structure": "a calculated one from the Alexandria database"}, "ground_state": {"method": "r²SCAN+rVV10", "program": "our DFT code", "energy_above_hull_meV_per_atom": null, "magnetic_order": "antiferromagnetic"}, "notes_on_the_results": {"notes": ["Part of Np 6d lies far down, among the s bands, which pull its lower mark down to −12.6 eV, and can pull its centre too, which comes out at −4.09 eV, so neither is given as a value.", "Part of Sb 5p lies far down, among the s bands, which pull its lower mark down to −10.6 eV, and can pull its centre too, which comes out at −4.21 eV, so neither is given as a value.", "The highest energy at which K 3p holds most of the states is −13.82 eV, with no empty range between that and the next filled states.", "The remaining notes are on the crystal's structure and ground state.", "The spins lie 8.3 Å or more apart and hardly couple, so they would be paramagnetic at all but the lowest temperatures.", "The f electrons can settle in several states here, and a plain start needn't reach the lowest. So after a first relaxation and search of the magnetic orders, our DFT code searched for it, on coarse settings and with no symmetry imposed. The r²SCAN+rVV10 structure and order were then found again, starting from that search's orbitals. A lower state may still exist, as in a larger cell. The crystal isn't compared with competing phases, since their orbitals weren't searched in that way. The ground state wasn't run with spin–orbit coupling, since such a run can't be started from chosen orbitals here."]}, "run_times": {"this_property": ["Our DFT code, r²SCAN+rVV10 single point with density of states (30 atoms, 3×3×3 k-mesh, 210-point k-mesh for the density of states, spin-polarised): 16 min on 16 vCPUs (Intel Xeon)."]}}